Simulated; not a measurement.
{"what": "The least recoil energy that knocks Ge off a surface, as in sputtering and in the ion step of plasma atomic layer etching", "surface": "bare Ge(100), with buckled dimers (p(2×2)), then modified (added O: 4 in the cell, or 3.1 per nm²)", "kick": "It's given to the Ge atom, along the outward normal.", "series": "Other records change the material, its ending, the modifier, its coverage, the kicked atoms or the angle.", "method": "Born–Oppenheimer molecular dynamics in plane-wave PAW DFT, with r²SCAN in VASP, a cutoff of 400 eV and no dipole correction. It has a shifted 2×2 mesh, Gaussian smearing of 0.08 eV, whose free energy it follows, and the PAW files Ge, H and O.", "search": "The kicked atoms are given one common velocity, and the rest start still, at 0 K. Velocity Verlet moves them on VASP's forces, with no thermostat and a time step that keeps each move under about 0.1 Å. As bonds stretch, the electrons are solved again from spin-polarised starts, and a lower state is taken. A trial near the threshold then goes back to about where that state became the lower. The energy that it still gains is added to the outward motion of the kicked atoms and their ligands. A trial ends once the leading atom has turned back, or has come clear, with whatever it carries, by 2.5 Å more than the covalent radii's sum and at least 4 Å, or by 0.8 Å less once it's over the whole slab and pulled by under 0.2 eV/Å. One that does neither in 1.6 ps or 700 steps, or that nears the slab's next image, counts as not leaving. One that is clear counts as leaving if it has energy to spare. That is its kinetic energy along the normal, less the binding that remains and the numerical drift of the total energy, of which a hot molecule, or one with atoms that weren't kicked, is charged only its rise's share. The binding comes from the slab and the fragment calculated apart, each neutral and as it stands. Kicks are tried until one that takes it off and one that doesn't lie within 6%. That assumes that a stronger kick never does less, which can fail where the atom runs into others or can take them with it. Where that seemed likely, a weaker kick was tried too.", "limits": "This is one site and one direction, and counts only the first flight. What leaves is taken to be neutral, and the electrons stay in their lowest state that was found. Their total spin is free to change, which a real flight may be too quick for, and would then cost more. There are no vibrations, which would spread the threshold, and no spin–orbit coupling, which would lower it for a heavy open-shell atom. It isn't the ion energy at which sputtering begins, since an ion passes on only part of its energy, and that has to be turned outwards.", "check_against_measurements": "Three thresholds in r²SCAN were checked against electron-beam damage. A threshold's largest part is the energy to free an atom, which was checked by 24 elements' cohesive energies, without zero-point or spin–orbit terms. In r²SCAN those are a mean of 0.36 eV (6%) off, and the differences between elements 0.51 eV (25%), of which 94% have the right sign. The three thresholds meet the marks that were set beforehand, but those differences miss theirs, of 20%, so a comparison between elemental solids is rough. Ge's own cohesive energy is 3.89 eV, 0.8% over its sublimation enthalpy at 298 K (CODATA, 1989). Its bonds to other elements weren't checked.", "slab": "Ge₅₆H₁₆O₄, over 128 Å². The slab was cut from the bulk crystal, with 7 atomic layers and an H-capped back. The lowest 2 layers and their H are held. Of the surface before its modification: The p(2×2) buckling stands in for the real face's closely related c(4×2). The modified layer is the lowest, in r²SCAN+rVV10 in our DFT code, of those that learned potentials proposed after 5,151 trial structures. A plasma leaves a layer that is less ordered, and often thicker. Its lattice is r²SCAN+rVV10's, from our DFT code. Its free atoms were relaxed in r²SCAN in VASP, to a largest force of 0.04 eV/Å.", "threshold_in_r²SCAN": {"eV": 4.21, "between_eV": [4.097, 4.322], "found": "as the middle of those two kicks, to within 2.7%", "the_Ge_leaves_just_above_it_as": "GeO"}, "the_kicked_atoms": {"about": "In r²SCAN, before the kick. Bonds are judged by distance, up to 1.25 times the covalent radii's sum, but none is counted between a compound's cations, and only one for an H on a non-metal. Bader's charges scatter by about 0.1 e between like atoms, and divide a bond between the host's own atoms unreliably.", "kicked_mass_Da": 72.6, "depth_of_the_Ge_under_the_highest_atom_Å": 0.0, "bonds_to_the_rest_Å": {"Ge–Ge": [2.99], "Ge–O": [1.79, 2.04, 2.1]}, "Bader_charges_e": {"the_kicked_Ge": 1.26, "mean_of_the_atoms_that_hold_it": {"Ge": 1.0, "O": -1.22}}, "the_slab's_gap_on_these_k_points_eV": 0.77}, "frozen_removal_energy": {"about": "The energy to take the kicked atoms far away with every atom frozen, theirs and the slab's, as single points on the r²SCAN structure. The slab and the free atoms are each neutral, and each the lowest that a few starting spins led to. The other methods start from r²SCAN's electronic states, and only rVV10 has long-range dispersion. Nothing relaxes, so it's more than a desorption energy.", "eV": {"r²SCAN": 7.3, "r²SCAN+rVV10": 7.46, "PBEsol": 7.34, "RPBE": 6.18, "HSE06": 7.53}, "the_methods": "agree that it costs energy", "spread_eV": 1.35, "spread_%_of_r²SCAN's": 18.5, "moments_in_r²SCAN_μB": {"free Ge": 2, "the slab that is left": 1.14}, "note": "A level of the slab's is partly filled, by the smearing or at only some k-points, so its moment isn't an isolated vacancy's."}, "trials_in_r²SCAN": [{"kick_eV": 4.097, "outcome": "the Ge turned back", "after_fs": 365, "steps_calculated": 123, "highest_rise_Å": 3.21, "drift_of_the_total_energy_%_of_the_kick": 5.2}, {"kick_eV": 4.322, "outcome": "GeO leaves", "after_fs": 277, "steps_calculated": 94, "highest_rise_Å": 3.8, "binding_that_remains_eV": 0.09, "spare_eV": 0.01, "drift_of_the_total_energy_%_of_the_kick": 4.6}, {"kick_eV": 5.088, "outcome": "GeO leaves", "after_fs": 195, "steps_calculated": 67, "highest_rise_Å": 4.04, "binding_that_remains_eV": 0.03, "spare_eV": 0.95, "drift_of_the_total_energy_%_of_the_kick": 4.0}, {"kick_eV": 6.318, "outcome": "GeO leaves", "after_fs": 147, "steps_calculated": 52, "highest_rise_Å": 3.97, "kinetic_energy_along_the_normal_eV": 2.32, "binding_that_remains_eV": 0.03, "spare_eV": 2.13, "drift_of_the_total_energy_%_of_the_kick": 3.0}, {"kick_eV": 10.53, "outcome": "GeO leaves", "after_fs": 80, "steps_calculated": 40, "highest_rise_Å": 3.33, "kinetic_energy_along_the_normal_eV": 6.1, "binding_that_remains_eV": 0.04, "spare_eV": 5.93, "drift_of_the_total_energy_%_of_the_kick": 1.3}], "the_slowest_flight_that_left": {"about": "In r²SCAN, after the kick of 4.322 eV. The rise, the kinetic energy and the pull are along the normal, for the centre of mass of the kicked atoms with any ligands that hung on them, less any that have broken away. Their moment is that within the PAW spheres, which hold only part of it.", "columns": ["fs", "rise_Å", "kinetic_energy_eV", "the_cell's_potential_energy_eV", "pull_back_eV_per_Å", "moment_μB"], "rows": [[16.39, 0.53, 3.3, 0.89, 3.03, 0.0], [34.39, 1.0, 2.08, 1.65, 1.44, 0.0], [58.39, 1.52, 1.4, 2.27, 2.01, 0.0], [88.39, 2.03, 0.97, 2.72, 0.75, 0.0], [124.39, 2.52, 0.64, 3.13, -0.02, 0.0], [169.39, 3.0, 0.36, 3.44, 1.67, 0.0], [235.39, 3.52, 0.23, 3.41, 1.1, 0.0]], "hardest_pull_eV_per_Å": 3.05, "at_a_rise_of_Å": 0.62, "as_GeO_comes_clear": {"angle_from_the_normal_deg": 56, "kinetic_energy_of_its_sideways_motion_eV": 0.41, "kinetic_energy_of_its_rotation_and_vibration_eV": 0.02, "kinetic_energy_of_the_slab_eV": 0.42, "largest_move_of_an_atom_of_the_slab_Å": 0.38}}, "least_energy_of_a_particle_that_could_give_the_kick": {"about": "By the kinematics of one elastic head-on collision, from the r²SCAN threshold. They hold only for one direct hit from behind the atom, as by an electron that has crossed a thin foil, and aren't thresholds for a plasma's ions.", "an_ion_eV": {"He": 21.3, "Ne": 6.18, "Ar": 4.6, "Kr": 4.23, "Xe": 4.59}, "an_electron_keV": 124.0}, "tests_of_the_method": {"The frozen removal energy in r²SCAN on a Γ-centred 3×3 mesh": {"eV": 7.33, "difference_eV": 0.02, "difference_%": 0.3}}, "structure": {"about": "In Å, with atoms counted from 0.", "cell": [[11.313, 0.0, 0.0], [0.0, 11.313, 0.0], [0.0, 0.0, 24.5]], "symbols": ["Ge", "Ge", "Ge", "Ge", "Ge", "Ge", "Ge", "Ge", "Ge", "Ge", "Ge", "Ge", "Ge", "Ge", "Ge", "Ge", "H", "H", "H", "H", "H", "H", "H", "H", "H", "H", "H", "H", "H", "H", "H", "H", "Ge", "Ge", "Ge", "Ge", "Ge", "Ge", "Ge", "Ge", "Ge", "Ge", "Ge", "Ge", "Ge", "Ge", "Ge", "Ge", "Ge", "Ge", "Ge", "Ge", "Ge", "Ge", "Ge", "Ge", "Ge", "Ge", "Ge", "Ge", "Ge", "Ge", "Ge", "Ge", "Ge", "Ge", "Ge", "Ge", "Ge", "Ge", "Ge", "Ge", "O", "O", "O", "O"], "positions": [[8.485, 5.657, 2.938], [0.0, 8.485, 2.938], [8.485, 0.0, 2.938], [0.0, 2.828, 2.938], [2.828, 5.657, 2.938], [5.657, 8.485, 2.938], [2.828, 0.0, 2.938], [5.657, 2.828, 2.938], [9.899, 4.243, 4.352], [1.414, 7.071, 4.352], [9.899, 9.899, 4.352], [1.414, 1.414, 4.352], [4.243, 4.243, 4.352], [7.071, 7.071, 4.352], [4.243, 9.899, 4.352], [7.071, 1.414, 4.352], [7.63, 4.815, 2.007], [9.34, 6.498, 2.007], [0.842, 9.34, 2.007], [10.472, 7.63, 2.007], [7.648, 10.459, 2.0], [9.322, 0.855, 2.0], [10.459, 1.992, 2.0], [0.855, 3.665, 2.0], [1.992, 4.802, 2.0], [3.665, 6.511, 2.0], [4.802, 7.648, 2.0], [6.511, 9.322, 2.0], [1.974, 10.472, 2.007], [3.683, 0.842, 2.007], [4.815, 1.974, 2.007], [6.498, 3.683, 2.007], [0.008, 5.661, 5.772], [2.867, 8.46, 5.786], [11.324, -0.004, 5.773], [2.763, 2.883, 5.755], [5.652, 5.661, 5.778], [8.487, 8.492, 5.757], [5.652, 11.303, 5.762], [8.505, 2.798, 5.766], [1.387, 4.281, 7.267], [4.236, 7.035, 7.276], [1.458, 9.901, 7.17], [4.199, 1.454, 7.078], [7.071, 4.208, 7.141], [9.927, 7.107, 7.164], [7.071, 9.882, 7.194], [9.92, 1.395, 7.23], [2.813, 5.652, 8.756], [5.755, 8.405, 8.686], [2.807, 0.099, 8.564], [5.588, 2.816, 8.528], [8.506, 5.637, 8.515], [11.38, 8.501, 8.614], [8.477, -0.034, 8.637], [-0.025, 2.831, 8.69], [4.12, 4.051, 10.138], [7.234, 7.026, 10.13], [4.548, 10.227, 9.842], [7.008, 1.44, 9.95], [9.707, 4.123, 10.103], [1.53, 7.222, 10.207], [9.728, 9.698, 10.07], [1.567, 1.597, 10.117], [6.296, 4.874, 10.837], [8.947, 7.958, 11.729], [5.127, 0.014, 12.56], [7.925, 3.12, 11.672], [10.648, 6.283, 10.849], [2.531, 8.808, 12.302], [0.264, 11.008, 10.923], [2.861, 2.754, 12.038], [5.784, 11.423, 10.633], [4.039, 1.425, 12.433], [1.177, 10.022, 12.063], [3.967, -1.418, 11.551]], "held_atoms": [0, 1, 2, 3, 4, 5, 6, 7, 8, 9, 10, 11, 12, 13, 14, 15, 16, 17, 18, 19, 20, 21, 22, 23, 24, 25, 26, 27, 28, 29, 30, 31], "kicked_atoms": [66], "direction_of_the_kick": [0, 0, 1], "moves_of_over_0.2_Å_by_the_end_of_the_trial_at_4.322_eV": {"Ge 58": [0.09, -0.03, 0.28], "Ge 59": [-0.04, -0.1, 0.2], "Ge 64": [0.14, -0.03, 0.14], "Ge 66": [-2.09, 1.32, 3.8], "Ge 70": [0.05, -0.04, 0.19], "Ge 71": [-0.09, 0.3, -0.21], "O 73": [-0.49, -0.23, 2.34], "O 74": [-0.07, -0.15, 0.2], "O 75": [-0.19, -0.32, -0.03]}}, "run_times": ["r²SCAN relaxation in VASP (76 atoms): 479 s on 32 vCPUs (Intel Xeon).", "single point in VASP (r²SCAN), 8 runs (74 to 76 atoms): 100 to 923 s each on 32 vCPUs (AMD EPYC, Intel Xeon).", "single points of a free atom or molecule in VASP, in several spin states (r²SCAN), 5 runs (1 to 2 atoms): 32 to 120 s each on 16 vCPUs (AMD EPYC, Intel Xeon).", "a leg of a r²SCAN trajectory in VASP, 10 runs (76 atoms): 160 to 4,781 s each on 32 vCPUs (AMD EPYC, Intel Xeon).", "single points in VASP (r²SCAN, r²SCAN+rVV10, PBEsol, RPBE), 2 runs (75 to 76 atoms): 200 to 652 s each on 32 vCPUs (AMD EPYC).", "single points of a free atom or molecule in VASP, in several spin states (r²SCAN, r²SCAN+rVV10, PBEsol, RPBE) (1 atoms): 58 s on 16 vCPUs (Intel Xeon).", "r²SCAN single point in VASP, with Bader's charges by critic2 (76 atoms): 145 s on 32 vCPUs (AMD EPYC).", "single points in VASP (r²SCAN, HSE06), 2 runs (75 to 76 atoms): 833 to 2,769 s each on 32 vCPUs (AMD EPYC).", "single points of a free atom or molecule in VASP, in several spin states (r²SCAN, HSE06) (1 atoms): 72 s on 16 vCPUs (AMD EPYC)."]}